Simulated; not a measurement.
{"formula": "Ho2O2(CN2)", "space_group": "P-3m1", "property": "refractive index and optical absorption", "method": {"name": "r²SCAN by independent particles, moved to HSE06's gap, without excitons, local fields, phonons or spin–orbit coupling", "program": "our DFT code"}, "notes": ["Local fields, which are strong in a molecule or a molecular ion, would lower the index most along its bonds, and can halve the birefringence, though they hardly changed a carbonate's. The 4f electrons of Ho are held in the core, so every transition from or to them is missing, and the real crystal can absorb light below these onsets.", "The remaining notes are on the crystal's structure and ground state.", "Ho is calculated as trivalent, with its 4f electrons held in the core, so their moment and levels are left out. Its PAW file is pslibrary's, regenerated with an added f projector that was set by agreement with VASP.", "The gap in r²SCAN is usually too narrow, but the 4f levels that are left out, above all Pr's and Tb's, can really lie inside a wide gap, and make the real one narrower still."], "structure": {"cell": {"a": 3.679, "c": 8.131}, "sites": [["Ho", "2d", "1/3", "2/3", 0.3233], ["C", "1a", 0, 0, 0], ["O", "2d", "1/3", "2/3", 0.6026], ["N", "2c", 0, 0, 0.1509]], "relaxed_in": "r²SCAN", "starting_structure": "a calculated one from the Materials Project"}, "values": {"refractive_index_at_long_wavelengths": 1.95, "electronic_permittivity": 3.8, "refractive_index_at_589_nm": 1.98, "refractive_index_at_589_nm_by_polarisation": {"across c": 1.86, "along c": 2.22}, "birefringence_at_long_wavelengths": 0.328, "birefringence_at_589_nm": 0.358, "abbe_number": 39, "onset_of_direct_absorption_at_1_per_μm_eV": 6.05, "onset_above_band_gap_eV": 0.84, "onset_of_direct_absorption_at_10_per_μm_eV": 6.39, "direct_absorption_at_589_nm_per_μm": 0, "efficiency_of_an_ideal_solar_cell_0.5_μm_thick_by_direct_absorption_percent": 0.0}, "ground_state": {"method": "r²SCAN", "program": "our DFT code", "energy_above_hull_meV_per_atom": 0, "magnetic_order_without_4f_moments": "none"}, "notes_on_the_results": {"notes": ["Every transition is moved up by 0.83 eV, which makes the least direct gap 5.21 eV, as in HSE06. That is also its band gap.", "The transition across r²SCAN's least direct gap, at Γ, is forbidden or nearly so: its Kane energy 2|p|²/m is under 0.01 eV. The first transition at that point whose mean Kane energy is 1 eV or more lies 0.82 eV higher.", "Direct absorption that is under 1 per μm, but can still matter in a thick piece, begins at the least direct gap of 5.21 eV.", "Some polarisation reaches 1 per μm at 6.01 eV, and at 6.13 eV all of them do, a spread of 0.12 eV. By axis, it is first reached at 6.13 eV across c and 6.01 eV along c.", "Up to 12 eV, the mean ε₂, smoothed, has peaks of 6.9 at 7.5 eV, 6.4 at 8.6 eV and 4.3 at 9.7 eV.", "The onsets share the error of HSE06's gap. In our tests on crystals other than halides to which it gave 4 to 6 eV, HSE06 missed 14 measured band gaps by 0.4 eV on average, nearly always too narrow, and 28 edges of absorption by as much, either way.", "The remaining notes are on the crystal's structure and ground state.", "An estimate puts this formula's other structure higher. It rests on a stored DFT result in VASP's r²SCAN, shifted by a fit to the scale of our DFT code's r²SCAN. Only the shift depends on a structure that a learned potential relaxed."], "on_the_method": {"known_error": "We have no test with 4f electrons held in the core, and in our tests on 54 other crystals with direct gaps over 1.2 eV, it missed the refractive index measured below the gap by 3% on average."}}, "run_times": {"this_property": ["Our DFT code, HSE06 single point with band energies (7 atoms, 75 k-points, bands at 5 k-points): 28 s on 16 vCPUs (AMD EPYC).", "Our DFT code, r²SCAN single point with independent-particle optics, 2 runs (7 atoms, 243 k-points): 6 s (1 k-point for the optics, 23 empty bands) and 2.7 min (32 empty bands) on 4 vCPUs (AMD EPYC).", "Together these used 19 vCPU-minutes."]}}